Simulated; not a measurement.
{"formula": "LuPt3", "space_group": "Pm-3m", "property": "relaxed structure and ground state", "method": {"name": "RPBE", "program": "dft", "in_general": "The crystal is relaxed with density functional theory in a plane-wave PAW code, using RPBE, a GGA functional, with spin. DFT starts from a learned potential's guess (PET-MAD or PET-OMat) where that lies near the starting structure, and from the starting structure too where the guess goes far. A few collinear magnetic orders are tried wherever a moment survives, and the relaxation keeps the starting symmetry unless such an order lowers it. All this is at 0 K, for perfectly ordered crystals, without zero-point energy, spin–orbit coupling, a Hubbard U or long-range dispersion forces."}, "values": {"volume_Å3_per_atom": 17.41, "density_g_per_cm3": 18.12, "formation_energy_eV_per_atom": -1.005, "band_gap_eV": 0.0, "magnetic_order": "none"}, "structure": {"cell": {"a": 4.115}, "sites": [["Lu", "1a", 0, 0, 0], ["Pt", "3c", 0, 0.5, 0.5]], "relaxed_in": "RPBE", "starting_structure": "a measured one from the Crystallography Open Database", "before_relaxation": {"space_group": "Pm-3m", "cell": {"a": 4.027}, "sites": [["Lu", "1a", 0, 0, 0], ["Pt", "3c", 0, 0.5, 0.5]]}}, "measured": ["Measured at an unlisted temperature: a = 4.027 Å (Erdmann and Keller, Journal of Solid State Chemistry 7, 40, 1973; COD 1523563). The relaxed volume is 6.7% larger."], "notes_on_the_results": {"notes": ["Relaxed LuPt₃: space group Pm-3m, 4 atoms in the primitive cell, 17.41 Å³ per atom, 18.12 g/cm³", "Neighbours: Lu has 12 Pt at 2.91 Å [cuboctahedron]. Pt has 4 Lu at 2.91 Å and 8 Pt at 2.91 Å [cuboctahedron].", "Formation energy: −1.005 eV per atom, from hcp Lu (space group P6_3/mmc) and fcc Pt (space group Fm-3m).", "Magnetism: no moments. No lower state came from starting with parallel spins.", "Band gap (RPBE): none, so it is a metal. The density of states at the Fermi level, averaged over about 0.1 eV, is 0.83 per eV per atom."]}, "run_times": {"this_calculation": ["RPBE single point, 4 runs (4 atoms): from 3 s (128 k-points, spin-polarised) to 5 s (500 k-points, spin-polarised, light settings) on 4 vCPUs, summing to 15 s.", "RPBE relaxation, 2 runs (4 atoms): 7 s (9×9×9 k-mesh, 5 steps) and 8 s (3,456 k-points, 4 steps) on 4 vCPUs.", "RPBE single point with band energies (4 atoms, 686 k-points, bands at 118 k-points): 6 s on 4 vCPUs (AMD EPYC).", "Together these used 2.4 vCPU-minutes."]}}